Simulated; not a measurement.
{"formula": "Na2CaUTe4", "space_group": "P2/m", "property": "plasma frequency and Fermi velocity", "method": {"name": "r²SCAN+rVV10", "program": "The DFT code and BoltzTraP2 26.3.1", "known_error": "In our tests on 28 metals, its plasma frequencies missed the measured ones by 13% in the median and were mostly too high, most of all in the magnets Fe and FeSn, at 1.7 and 2.6 times the measured."}, "notes": ["BoltzTraP2 interpolated the bands from 638 irreducible k-points. The sums over the Fermi surface are at 300 K, without spin–orbit coupling. The plasma frequency is Drude's, unscreened. All electrons are taken to have one mean free path λ, which isn't calculated. Correlations that make electrons heavier are left out.", "In reality an actinide's 5f bands are much changed by spin–orbit coupling and by correlation, which are left out, so these figures are only a rough guide wherever those bands reach the Fermi level.", "These are the figures of the magnetic order that is given, and can change much with that order.", "The remaining notes are on the crystal's structure and ground state.", "A partly filled 5f shell has several states in r²SCAN, and a calculation can end in one that is up to 0.1 eV per atom above the lowest, with another gap and another ranking of the magnetic orders. In our tests, r²SCAN's volumes for metals with moments on uranium ran from 4% too small to 7% too large.", "DFT can miss strong correlation in the 5f bands of uranium, so the real states at the Fermi level may be quite different.", "r²SCAN+rVV10 can give a metal moments that are too large, or that the real one lacks, and can choose the wrong order."], "caution": "Some of these results are doubtful; see the notes after them.", "structure": {"cell": {"a": 7.701, "b": 4.488, "c": 7.809, "beta": 109.12}, "sites": [["Na", "1a", 0, 0, 0], ["Na", "1e", 0.5, 0.5, 0], ["Ca", "1f", 0, 0.5, 0.5], ["U", "1g", 0.5, 0, 0.5], ["Te", "2m", 0.2561, 0, 0.737], ["Te", "2n", 0.2616, 0.5, 0.2629]], "relaxed_in": "r²SCAN+rVV10", "starting_structure": "a calculated one from the Alexandria database"}, "values": {"plasma_frequency_eV": 1.21, "rms_fermi_velocity_1e5_m_per_s": 2.63, "resistivity_times_mean_free_path_1e-16_ohm_m2": 108, "lowest_plasma_frequency_eV": 0.18, "highest_plasma_frequency_eV": 1.95, "resistivity_times_mean_free_path_along_best_axis_1e-16_ohm_m2": 48.9, "resistivity_times_mean_free_path_along_worst_axis_1e-16_ohm_m2": null, "spin_polarisation_of_current_percent": 100}, "ground_state": {"method": "r²SCAN+rVV10", "program": "dft", "energy_above_hull_meV_per_atom": 10, "magnetic_order": "ferromagnetic", "kind_of_order_is_decided_in_this_method": false}, "notes_on_the_results": {"notes": ["The plasma frequency is 1.95 eV along b, 0.72 along a and 0.18 normal to the ab plane, with a root mean square of 1.21.", "The resistivity times λ is 48.9 × 10⁻¹⁶ Ω m² along b, 147 along a and 2200 normal to the ab plane, with a harmonic mean of 108. A product of over 999 isn't given as a value, since it is only rough, and the k-mesh's noise can make it far too low.", "The mean plasma frequency is 1.21 eV for the majority spin and 0.00 eV for the minority spin, which add in squares. In these sums the two spins have 0.26 and 0.00 states per eV and atom. With one relaxation time, the current's spin polarisation is 100%, in favour of the majority spin.", "A plasma frequency under 0.2 eV may be mostly the k-mesh's noise.", "In this method it has few carriers, whose number rests on a slight overlap of the bands, so these figures are only rough.", "The remaining notes are on the crystal's structure and ground state.", "The ground state's moments on uranium are the spins alone, without the orbital moments that spin–orbit coupling brings. The real moments on uranium, and their order, may be quite different, and in many such metals they vanish.", "The magnetic order is undecided, since the lowest states are too close to rank with confidence."]}, "run_times": {"this_property": ["r²SCAN+rVV10 single point with band energies, 5 runs (8 atoms, 392 k-points, spin-polarised): from 50 s (bands at 241 k-points) to 79 s (bands at 91 k-points) on 16 vCPUs, summing to 5.4 min.", "BoltzTraP2, band interpolation and Boltzmann transport, 3 runs (8 atoms, 3 bands): from 2 s (91 irreducible k-points) to 2 s (638 irreducible k-points) on 4 vCPUs (AMD EPYC), summing to 6 s.", "Together these used 87 vCPU-minutes."]}}